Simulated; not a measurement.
{"subject": "A step of wet etching: the W–O bond of WO₂(OH)–OWO₂OH, attacked in water by H₃PO₄, with 3 further water molecules", "context": "The cluster is a free molecule that stands for one site of WO₃, as on the metal in an oxidising bath, with no lattice to hold it. A metal starts with at most four neighbours here, fewer than it has in many solids, and so may react far more easily than its film. Its levels include its uptake of water, which is taken to be fast, so they aren't like for like with a nonmetal's. It can take up only the case's own few waters, which it shares with any second metal, so it may still have too few. The etchant is met in hot phosphoric acid. Clusters and etchants are crossed systematically, so this needn't be a workable etch, and one step's rate isn't a film's etch rate.", "cluster_smiles": "[O]=[W](=[O])([OH])[O:2][W:1](=[O])(=[O])[OH]", "etchant_smiles": "[OH:3]P(O)(O)=O", "numbered_atoms": "1 is the centre, 2 leaves it, and 3 or an atom like it attacks. Protons on N, O, S and halogens are free to move, so the names are of the starting forms.", "total_charge": 0, "method": {"search": "A learned potential (OrbMol-v2), with a correction for the solvent that we fitted to DFT, searched at random for the complexes, intermediates and saddles, with protons passing directly or by way of the other molecules. It kept only paths on which the named etchant breaks the named bond, though a water may bind the centre too, and which leave the cluster's other bonds whole. So an attack by another of the molecules, on another bond or on a capping group may be faster. It also left out structures with a further bridge to a metal, which can be much lower. Most of that search ran on a quicker network that we taught to copy the potential, which then refined the lowest. A second search tried more of the waters on each metal, and other ways of sharing them and their protons, at the minima and saddles of the likelier paths, and a third did so again at those that then seemed to decide the barrier. DFT converged those that seemed clearly lower, and ωB97M-V chose among them. B3LYP-D4 binds each of a metal's ligands about 10 kJ/mol more weakly than ωB97M-V. That, and its liking for H₃O⁺, were then allowed for in choosing those forms, the paths and the side wells. All structures are closed shells, so no path by way of radicals, or of the solid's own electrons and holes, was searched.", "structures_and_vibrations": "B3LYP-D4 in PySCF, in a C-PCM continuum of water with SMD's radii (but at least 2 Å for metals), then converged the lowest candidates, followed each saddle downhill to both its ends by relaxations in short steps, and gave the vibrations, by differences of its forces. Its basis is def2-SVP on H to F, and def2-TZVP on heavier atoms without the main groups' f functions, with diffuse functions on N, chalcogens and halogens. Every structure, vibration and energy here is from DFT or beyond. ", "energies": "Final energies are single points by PySCF, in the def2-TZVPD basis with density fitting, in SMD's continuum of water at 25 °C, with SMD18's radii for Br and I and at least 2 Å for each metal. Elements past Kr have def2's scalar-relativistic core potentials, and there is no other relativity, no spin–orbit coupling and no counterpoise correction. The second continuum is C-PCM, with 1.2 times the van der Waals radii (1.32 Å for H, and at least 2.4 Å for metals) and no surface tensions. The values in a vacuum are on the same structures. There most ions with two or more negative charges don't bind their last electrons, which only the basis holds in. CCSD(T) is a composite estimate of its basis limit in a vacuum, with ωB97M-V's solvation energy added: Hartree–Fock in quadruple zeta, MP2's correlation extrapolated from triple and quadruple zeta (both by PySCF), and Psi4's DLPNO-CCSD(T) less its local MP2 in triple zeta, with its normal cut-offs, but for a tight one on pairs and looser ones on triples. The bases are jun-cc-pV(n+d)Z for H, B to F and Al to Cl, cc-pwCVnZ for the d block, and aug-cc-pwCVnZ less its highest diffuse shell for the heavier p block, with core potentials from Cu on. The d block's outer cores and the heavier p block's d shells are correlated, and other cores are frozen. On 14 small reactions of ours, the local approximation was 0.014 eV (0.6% of their mean size) from canonical CCSD(T) on average, and at most 0.04 eV (3%), and bound every complex a little too weakly.", "charges_and_bond_orders": "Charges, Wiberg's bond orders (both in intrinsic atomic orbitals) and frontier levels are ωB97M-V's in SMD. Atoms are numbered by their lines in that point's own structure, and angles are in degrees.", "free_energies": "A free energy adds to each method's energy the zero-point and thermal terms of a rigid rotor and harmonic oscillator, with Grimme's free-rotor entropy for soft modes, at 1 mol/L. Each state is the lowest arrangement that was found for it, with no symmetry number or entropy of conformers, so values are for one bond. Changes of conformer and of hydrogen bonds, the moves of protons away from an intermediate's centre or within the reactants' and products' complexes, and a metal's uptake of water are all taken to be fast.", "barriers_and_rates": "The barrier is the largest rise in free energy along the path, from the separate reactants, their complex, or any intermediate that is reached before that rise's top. B3LYP-D4, with estimated thermal terms, judges which minima off the path are so reached. But where such a minimum seemed deep enough to raise the barrier, and its way in lay within about 30 kJ/mol of that top, ωB97M-V at 25 °C settles it for all methods. Every method's barrier is along the path that is lowest by ωB97M-V, which needn't be its own lowest. Rates are Eyring's, with no tunnelling or recrossing. The continuum is that of pure water at 25 °C at every temperature, which is a rough stand-in for a hot or concentrated bath, and its own entropy is counted in the energy. Bringing molecules together costs a gas's entropy here, so a barrier from the separate reactants probably grows too fast with temperature, by roughly 15 kJ/mol in 100 K, and these rates give no reliable activation energy."}, "known_errors": "These calculations missed their check against measurements, in every method. On 31 measured rates of molecules in water, ωB97M-V's barriers are 13 kJ/mol (17%) off on average, which is over a hundredfold in rate. It orders 49 of 53 clearly different pairs of molecules' rates rightly, but its differences are about as far off as the measured ones are large. Against 19 etch rates of Si, Ge and their compounds, each taken as one site's barrier, it's 27 kJ/mol (30%) off, and orders only 16 of 21 clear pairs rightly, so it doesn't predict selectivities. Its 22 activation energies are 30 kJ/mol (51%) too low on average. No molecule tested an oxidation, fluoride's attack on Si, or any bond of Si or Ge but Si–O, and nothing tested HfO₂, ZrO₂, a low-k film or any III–V compound but AlN. For metals, ωB97M-V's barriers are 15 kJ/mol (29%) too low on average for eight exchanges on dissolved Al and Ga. Against nine etch rates of metals' oxides they are 44 (54%) too low, and order only 8 of 14 clear pairs rightly. In our own tests, three new searches in place of the one, with an earlier and less thorough way of following them up, moved 102 barriers by 4 kJ/mol (6%) on average, 13 of them by over 10, and by at most 26. Converging and vibrating the structures again in a triple-zeta basis on every atom moved 21 smaller cases' barriers by 1.2 kJ/mol (1.4%) on average, and by at most 4. The forces leave out the grid's response. Adding it, on a finer grid, moved 34 structures' free energies by 0.3 kJ/mol on average (0.4% of a typical barrier), and by at most 3.", "separate_reactants": {"about": "The zero of every level is the cluster alone at 1 mol/L, and the etchant together with its waters at 1 mol/L, each in the continuum. Its metal has taken up no more water there, so the other levels include any that it then binds.", "cluster": {"centre": "W6", "centre's_charge": 2.16, "centre's_neighbours": [{"atoms": "W6–O5", "group": "O(W), which leaves", "length_ang": 1.892, "bond_order": 0.8, "charge": -0.81, "hydrogen_bonds_accepted": 0}, {"atoms": "W6–O7", "group": "OH", "length_ang": 1.877, "bond_order": 0.91, "charge": -0.78, "hydrogen_bonds_accepted": 0, "angle_from_the_leaving_atom": 113}, {"atoms": "W6–O8", "group": "O", "length_ang": 1.726, "bond_order": 1.68, "charge": -0.71, "hydrogen_bonds_accepted": 0, "angle_from_the_leaving_atom": 110}, {"atoms": "W6–O9", "group": "O", "length_ang": 1.725, "bond_order": 1.69, "charge": -0.71, "hydrogen_bonds_accepted": 0, "angle_from_the_leaving_atom": 109}], "highest_filled_eV": -11.31, "lowest_empty_eV": 0.129, "imaginary_modes_counted_as_real_per_cm": ["20i"]}, "etchant_with_its_waters": {"molecules": "H₃PO₄ + 3 H₂O", "highest_filled_eV": -11.023, "imaginary_modes_counted_as_real_per_cm": ["14i"]}}, "mechanism": "binding first: the metal takes a new group, beside its waters or in place of one, and the bond breaks afterwards", "lowest_path_found": [{"point": "the reactants' complex", "molecules": "W₂H₆O₉ + H₃PO₄ + H₂O", "free_energy_at_25_C_kJ_per_mol": {"ωB97M-V": -28.8, "PBE0-D3(BJ)": -27.6, "r²SCAN-D4": -36.4, "LC-ωPBE-D3(BJ)": -32.6, "ωB97M-V in C-PCM": -50.4}, "energy_without_thermal_terms_by_ωB97M-V_kJ_per_mol": -111.1, "centre": "W6", "centre's_charge": 2.15, "centre's_neighbours": [{"atoms": "W6–O5", "group": "O(W), which leaves", "length_ang": 1.839, "bond_order": 0.97, "charge": -0.81, "hydrogen_bonds_accepted": 0}, {"atoms": "W6–O7", "group": "O", "length_ang": 1.732, "bond_order": 1.66, "charge": -0.72, "hydrogen_bonds_accepted": 0, "angle_from_the_leaving_atom": 110}, {"atoms": "W6–O8", "group": "O", "length_ang": 1.752, "bond_order": 1.5, "charge": -0.75, "hydrogen_bonds_accepted": 1, "angle_from_the_leaving_atom": 109}, {"atoms": "W6–O9", "group": "OH", "length_ang": 1.873, "bond_order": 0.92, "charge": -0.78, "hydrogen_bonds_accepted": 1, "angle_from_the_leaving_atom": 111}]}, {"point": "saddle 1", "what": "Between the two ends of its descents, W6–O14 forms.", "unstable_mode_per_cm": "58i", "that_mode_mostly_changes": ["W6–O14"], "free_energy_at_25_C_kJ_per_mol": {"ωB97M-V": -23.4, "PBE0-D3(BJ)": -20.2, "r²SCAN-D4": -30.9, "LC-ωPBE-D3(BJ)": -26.5, "ωB97M-V in C-PCM": -57.6}, "energy_without_thermal_terms_by_ωB97M-V_kJ_per_mol": -110.3, "centre": "W6", "centre's_charge": 2.13, "centre's_neighbours": [{"atoms": "W6–O5", "group": "O(W), which leaves", "length_ang": 1.834, "bond_order": 0.98, "charge": -0.8, "hydrogen_bonds_accepted": 0}, {"atoms": "W6–O7", "group": "O", "length_ang": 1.752, "bond_order": 1.51, "charge": -0.75, "hydrogen_bonds_accepted": 1, "angle_from_the_leaving_atom": 109}, {"atoms": "W6–O8", "group": "O", "length_ang": 1.727, "bond_order": 1.69, "charge": -0.7, "hydrogen_bonds_accepted": 0, "angle_from_the_leaving_atom": 108}, {"atoms": "W6–O9", "group": "OH", "length_ang": 1.894, "bond_order": 0.86, "charge": -0.78, "hydrogen_bonds_accepted": 1, "angle_from_the_leaving_atom": 114}, {"atoms": "W6–O14", "group": "O(P)", "length_ang": 3.028, "bond_order": 0.04, "charge": -1.02, "hydrogen_bonds_accepted": 1, "angle_from_the_leaving_atom": 79}]}, {"point": "intermediate 1", "what": "an intermediate with the bond whole, and a new group other than water on the metal", "molecules": "W₂H₁₁PO₁₄", "free_energy_at_25_C_kJ_per_mol": {"ωB97M-V": -50.9, "PBE0-D3(BJ)": -32.7, "r²SCAN-D4": -51.1, "LC-ωPBE-D3(BJ)": -55.6, "ωB97M-V in C-PCM": -90.6}, "energy_without_thermal_terms_by_ωB97M-V_kJ_per_mol": -138.1, "centre": "W6", "centre's_charge": 2.05, "centre's_neighbours": [{"atoms": "W6–O5", "group": "O(W), which leaves", "length_ang": 1.857, "bond_order": 0.92, "charge": -0.78, "hydrogen_bonds_accepted": 0}, {"atoms": "W6–O7", "group": "O", "length_ang": 1.733, "bond_order": 1.69, "charge": -0.69, "hydrogen_bonds_accepted": 0, "angle_from_the_leaving_atom": 102}, {"atoms": "W6–O8", "group": "O", "length_ang": 1.741, "bond_order": 1.63, "charge": -0.72, "hydrogen_bonds_accepted": 0, "angle_from_the_leaving_atom": 102}, {"atoms": "W6–O9", "group": "OH₂", "length_ang": 2.196, "bond_order": 0.32, "charge": -0.68, "hydrogen_bonds_accepted": 0, "angle_from_the_leaving_atom": 161}, {"atoms": "W6–O14", "group": "O(P)", "length_ang": 2.115, "bond_order": 0.39, "charge": -1.0, "hydrogen_bonds_accepted": 0, "angle_from_the_leaving_atom": 88}, {"atoms": "W6–O15", "group": "OH₂", "length_ang": 2.329, "bond_order": 0.22, "charge": -0.74, "hydrogen_bonds_accepted": 0, "angle_from_the_leaving_atom": 88}]}, {"point": "saddle 2", "what": "Between the two ends of its descents, W6–O5 breaks.", "unstable_mode_per_cm": "56i", "that_mode_mostly_changes": ["O5–W6"], "free_energy_at_25_C_kJ_per_mol": {"ωB97M-V": -0.8, "PBE0-D3(BJ)": 13.2, "r²SCAN-D4": -2.2, "LC-ωPBE-D3(BJ)": -4.7, "ωB97M-V in C-PCM": -18.5}, "energy_without_thermal_terms_by_ωB97M-V_kJ_per_mol": -89.7, "centre": "W6", "centre's_charge": 2.1, "centre's_neighbours": [{"atoms": "W6–O5", "group": "O(W), which leaves", "length_ang": 3.243, "bond_order": 0, "charge": -0.73, "hydrogen_bonds_accepted": 1}, {"atoms": "W6–O7", "group": "OH", "length_ang": 1.933, "bond_order": 0.74, "charge": -0.8, "hydrogen_bonds_accepted": 1, "angle_from_the_leaving_atom": 73}, {"atoms": "W6–O8", "group": "O", "length_ang": 1.722, "bond_order": 1.72, "charge": -0.67, "hydrogen_bonds_accepted": 0, "angle_from_the_leaving_atom": 180}, {"atoms": "W6–O9", "group": "O", "length_ang": 1.721, "bond_order": 1.75, "charge": -0.66, "hydrogen_bonds_accepted": 0, "angle_from_the_leaving_atom": 76}, {"atoms": "W6–O12", "group": "O(P)", "length_ang": 1.937, "bond_order": 0.67, "charge": -0.91, "hydrogen_bonds_accepted": 0, "angle_from_the_leaving_atom": 75}, {"atoms": "W6–O16", "group": "OH₂", "length_ang": 2.341, "bond_order": 0.2, "charge": -0.7, "hydrogen_bonds_accepted": 1, "angle_from_the_leaving_atom": 86}]}, {"point": "the products' complex", "molecules": "WH₇PO₉ + WH₂O₄ + H₂O", "free_energy_at_25_C_kJ_per_mol": {"ωB97M-V": -21.8, "PBE0-D3(BJ)": -22.4, "r²SCAN-D4": -31.3, "LC-ωPBE-D3(BJ)": -29.3, "ωB97M-V in C-PCM": -45.9}, "energy_without_thermal_terms_by_ωB97M-V_kJ_per_mol": -100.9, "centre": "W6", "centre's_charge": 2.08, "centre's_neighbours": [{"atoms": "W6–O5", "group": "OH(W), which leaves", "length_ang": 5.113, "bond_order": 0, "charge": -0.79, "hydrogen_bonds_accepted": 0}, {"atoms": "W6–O7", "group": "O", "length_ang": 1.747, "bond_order": 1.57, "charge": -0.69, "hydrogen_bonds_accepted": 1}, {"atoms": "W6–O8", "group": "O", "length_ang": 1.726, "bond_order": 1.73, "charge": -0.66, "hydrogen_bonds_accepted": 0}, {"atoms": "W6–O9", "group": "OH", "length_ang": 1.914, "bond_order": 0.84, "charge": -0.8, "hydrogen_bonds_accepted": 0}, {"atoms": "W6–O12", "group": "O(P)", "length_ang": 2.006, "bond_order": 0.54, "charge": -0.94, "hydrogen_bonds_accepted": 0}, {"atoms": "W6–O15", "group": "OH₂", "length_ang": 2.313, "bond_order": 0.23, "charge": -0.73, "hydrogen_bonds_accepted": 0}, {"atoms": "W6–O16", "group": "OH₂", "length_ang": 2.276, "bond_order": 0.25, "charge": -0.73, "hydrogen_bonds_accepted": 0}]}], "barrier": {"at_25_C_kJ_per_mol": {"ωB97M-V": 50.1, "PBE0-D3(BJ)": 45.9, "r²SCAN-D4": 48.9, "LC-ωPBE-D3(BJ)": 50.9, "ωB97M-V in C-PCM": 72.1}, "range_over_the_methods_kJ_per_mol": 26.2, "that_range_as_percent_of_ωB97M-V's_barrier": 52, "by_ωB97M-V_it_runs": "from intermediate 1 to saddle 2", "its_parts_by_ωB97M-V_kJ_per_mol": {"energy_in_a_vacuum": 160.8, "the_continuum": -112.4, "zero_point_energy": -1.4, "thermal_enthalpy": -3.4, "minus_T_times_entropy": 6.5}, "the_same_rise_by_the_structures'_B3LYP-D4_kJ_per_mol": 40.4}, "rates": [{"celsius": 25, "barrier_by_ωB97M-V_kJ_per_mol": 50.1, "log10_of_the_rate_per_second_with_1_mol_per_L_of_etchant": {"ωB97M-V": 4.0, "PBE0-D3(BJ)": 4.8, "r²SCAN-D4": 4.2, "LC-ωPBE-D3(BJ)": 3.9, "ωB97M-V in C-PCM": 0.2}}, {"celsius": 80, "barrier_by_ωB97M-V_kJ_per_mol": 51.3, "log10_of_the_rate_per_second_with_1_mol_per_L_of_etchant": {"ωB97M-V": 5.3, "PBE0-D3(BJ)": 5.9, "r²SCAN-D4": 5.4, "LC-ωPBE-D3(BJ)": 5.2, "ωB97M-V in C-PCM": 2.0}}, {"celsius": 160, "barrier_by_ωB97M-V_kJ_per_mol": 53.3, "log10_of_the_rate_per_second_with_1_mol_per_L_of_etchant": {"ωB97M-V": 6.5, "PBE0-D3(BJ)": 7.0, "r²SCAN-D4": 6.7, "LC-ωPBE-D3(BJ)": 6.4, "ωB97M-V in C-PCM": 3.9}}], "other_minima": [{"point": "intermediate 2", "what": "an intermediate with the bond whole, and a new group other than water on the metal", "molecules": "W₂H₉PO₁₃ + H₂O", "free_energy_at_25_C_kJ_per_mol": {"ωB97M-V": -44.6, "PBE0-D3(BJ)": -31.3, "r²SCAN-D4": -49.9, "LC-ωPBE-D3(BJ)": -48.4, "ωB97M-V in C-PCM": -85.2}, "energy_without_thermal_terms_by_ωB97M-V_kJ_per_mol": -135.0, "centre": "W6", "centre's_charge": 2.04, "centre's_neighbours": [{"atoms": "W6–O5", "group": "O(W), which leaves", "length_ang": 1.868, "bond_order": 0.9, "charge": -0.79, "hydrogen_bonds_accepted": 0}, {"atoms": "W6–O7", "group": "O", "length_ang": 1.729, "bond_order": 1.7, "charge": -0.69, "hydrogen_bonds_accepted": 0, "angle_from_the_leaving_atom": 101}, {"atoms": "W6–O8", "group": "O", "length_ang": 1.742, "bond_order": 1.62, "charge": -0.73, "hydrogen_bonds_accepted": 0, "angle_from_the_leaving_atom": 100}, {"atoms": "W6–O9", "group": "OH₂", "length_ang": 2.176, "bond_order": 0.34, "charge": -0.7, "hydrogen_bonds_accepted": 0, "angle_from_the_leaving_atom": 162}, {"atoms": "W6–O12", "group": "O(P)", "length_ang": 2.434, "bond_order": 0.18, "charge": -1.02, "hydrogen_bonds_accepted": 1, "angle_from_the_leaving_atom": 84}, {"atoms": "W6–O14", "group": "O(P)", "length_ang": 2.134, "bond_order": 0.4, "charge": -1.0, "hydrogen_bonds_accepted": 0, "angle_from_the_leaving_atom": 88}]}], "net_reaction": {"about": "That bond's reaction with the neutral reagent, between separate molecules in the continuum with no explicit water, each at 1 mol/L but for water, which is pure. Against eight measured equilibria, ωB97M-V's net reactions are 28 kJ/mol (109%) too favourable for the four in which HF replaces a borate's OH, and 6 (47%) off on average for the rest.", "smiles": "O=P(O)(O)O + [O]=[W](=[O])([OH])[O][W](=[O])(=[O])[OH] >> O=P(O)(O)[O][W](=[O])(=[O])[OH] + [O]=[W](=[O])([OH])[OH]", "free_energy_at_25_C_kJ_per_mol": {"ωB97M-V": 14.0, "PBE0-D3(BJ)": 14.7, "r²SCAN-D4": 15.7, "LC-ωPBE-D3(BJ)": 13.2, "CCSD(T)": 20.1, "ωB97M-V in C-PCM": 14.7}, "energy_without_thermal_terms_by_ωB97M-V_kJ_per_mol": 14.9}, "other_saddles_or_held_points": {"about": "These are the structures' own B3LYP-D4 energies, with no thermal terms, above the reactants' complex. None is on the paths above.", "list": [{"between": ["intermediate 2", "intermediate 1"], "is_a_saddle": true, "energy_kJ_per_mol": -3.2, "changing_bonds_ang": ["W–O 2.75"]}, {"between": ["the products' complex", "intermediate 2"], "is_a_saddle": false, "energy_kJ_per_mol": 43.7, "changing_bonds_ang": ["O–W 3.66"]}]}, "starts_in_the_search": 9612, "series": ["MO₂(OH)–OMO₂OH, in which what changes is the element M", "WO₂(OH)–OWO₂OH with each etchant"], "structures_ang": {"the separate cluster": ["O -0.228 2.588 -0.839", "W -0.956 1.049 -1.123", "O -0.570 0.574 -2.736", "O -2.811 1.260 -0.918", "O -0.239 -0.227 0.076", "W 1.154 -0.671 1.278", "O 2.332 -1.953 0.576", "O 2.083 0.738 1.639", "O 0.449 -1.233 2.748", "H -3.438 0.774 -1.482", "H 2.223 -2.899 0.780"], "the reactants' complex": ["O -0.252 -3.777 0.607", "W -0.402 -2.066 0.794", "O 1.168 -1.559 1.387", "O -1.437 -2.129 2.414", "O -0.116 -1.541 -1.095", "W 0.543 -0.332 -2.314", "O 0.132 -0.834 -3.920", "O 2.287 -0.256 -2.162", "O -0.174 1.372 -2.010", "O 2.826 3.068 1.479", "P 2.248 1.782 0.783", "O 3.220 1.525 -0.423", "O 2.422 0.636 1.830", "O 0.831 2.012 0.380", "O -2.862 0.455 -1.009", "O -2.490 -2.106 -0.158", "O -1.039 0.139 1.002", "H -1.678 -1.268 2.795", "H 0.179 1.787 -1.168", "H 3.751 3.022 1.780", "H 2.924 0.824 -1.076", "H 1.925 -0.235 1.646", "H -2.252 0.897 -1.627", "H -3.703 0.936 -1.061", "H -2.742 -1.256 -0.600", "H -3.198 -2.300 0.478", "H -1.785 0.401 0.414", "H -0.326 0.804 0.831"], "saddle 1": ["O -0.728 -3.450 1.397", "W -0.545 -1.731 1.358", "O 1.109 -1.463 1.877", "O -1.517 -1.373 2.975", "O -0.187 -1.496 -0.572", "W 0.098 -0.693 -2.197", "O 1.800 -0.786 -2.604", "O -0.768 -1.587 -3.393", "O -0.564 1.078 -2.322", "O 2.880 0.346 1.435", "P 2.709 1.138 0.105", "O 3.518 2.444 0.459", "O 3.533 0.444 -1.039", "O 1.288 1.347 -0.302", "O -2.824 0.929 -0.535", "O -2.637 -1.568 0.428", "O -0.746 0.552 1.221", "H -1.558 -0.446 3.264", "H -0.017 1.700 -1.796", "H 2.184 -0.373 1.620", "H 3.632 3.076 -0.273", "H 2.953 -0.062 -1.685", "H -3.622 1.476 -0.604", "H -2.280 1.118 -1.324", "H -2.830 -0.696 -0.011", "H -3.349 -1.706 1.074", "H -1.549 0.863 0.744", "H 0.019 0.919 0.701"], "intermediate 1": ["O 3.547 -0.612 1.131", "W 2.214 -1.058 0.121", "O 2.542 -0.275 -1.414", "O 2.808 -2.866 -0.193", "O 0.902 0.216 0.756", "W -0.426 1.317 1.445", "O 0.480 2.717 1.920", "O -0.808 0.534 2.953", "O -2.311 2.428 1.629", "O 0.846 1.492 -2.421", "P -0.641 1.367 -1.916", "O -1.147 -0.045 -1.993", "O -1.433 2.369 -2.853", "O -0.791 1.991 -0.527", "O -1.980 -0.196 0.599", "O 1.112 -2.166 1.831", "O 0.364 -1.966 -0.919", "H 2.260 -3.415 -0.776", "H -2.590 2.876 0.810", "H 1.489 0.810 -2.060", "H -0.198 -1.282 -1.378", "H -1.460 2.122 -3.794", "H -3.075 1.907 1.934", "H -1.874 -0.322 -0.375", "H -1.907 -1.076 1.002", "H 1.625 -2.826 2.326", "H -0.232 -2.451 -0.326", "H 0.684 -1.589 2.488"], "saddle 2": ["O -2.816 -1.375 0.818", "W -1.145 -1.069 1.129", "O -0.824 -2.511 2.368", "O -1.688 -0.049 3.147", "O -0.319 -1.652 -0.308", "W 1.890 0.197 -1.800", "O 2.634 -0.334 -0.096", "O 3.068 1.172 -2.590", "O 1.977 -1.319 -2.611", "O -2.185 1.190 -1.714", "P -1.313 0.476 -2.809", "O 0.175 0.832 -2.440", "O -1.438 -1.085 -2.623", "O -1.710 0.888 -4.168", "O -1.163 0.838 0.667", "O 1.290 1.871 -0.277", "O 0.922 -0.472 1.976", "H -1.509 0.905 3.196", "H -0.288 1.257 0.521", "H -1.852 1.071 -0.764", "H -1.318 -0.442 3.955", "H -1.038 -1.417 -1.763", "H 1.022 2.705 -0.700", "H 0.951 0.330 2.522", "H 3.071 -1.202 -0.075", "H 1.968 2.102 0.382", "H 1.594 -0.353 1.255", "H 0.044 -2.553 2.801"], "the products' complex": ["O -3.073 0.527 3.727", "W -1.955 0.712 2.419", "O -1.636 -0.853 1.695", "O -0.384 1.426 3.121", "O -2.736 1.838 1.171", "W 2.097 0.470 0.215", "O 1.871 1.227 1.773", "O 2.997 1.609 -0.719", "O 3.559 -0.714 0.570", "O -0.016 1.944 -2.758", "P -0.694 1.071 -1.626", "O 0.268 0.991 -0.421", "O -2.009 1.673 -1.283", "O -0.780 -0.372 -2.245", "O 1.896 -0.929 -1.615", "O 0.930 -1.340 0.950", "O -2.113 -2.002 -0.807", "H 0.488 1.353 2.627", "H 3.415 -1.453 1.184", "H 0.889 1.685 -3.010", "H 2.562 -0.779 -2.306", "H -2.455 1.795 0.189", "H 1.023 -0.955 -2.062", "H -1.739 -2.897 -0.806", "H 0.927 -2.120 0.373", "H -0.012 -1.177 1.210", "H -2.009 -1.673 0.113", "H -1.310 -1.059 -1.678"], "intermediate 2": ["O 4.123 -0.742 0.892", "W 2.665 -1.242 0.105", "O 2.714 -0.459 -1.466", "O 3.276 -3.026 -0.301", "O 1.426 0.015 0.919", "W -0.266 0.651 1.390", "O 0.119 1.701 2.709", "O -0.946 -0.787 2.102", "O -2.313 1.378 1.272", "O 0.738 0.942 -2.448", "P -0.456 1.123 -1.465", "O -0.910 -0.175 -0.807", "O -1.521 1.810 -2.374", "O -0.120 2.014 -0.246", "O -3.276 2.890 -0.728", "O 1.905 -2.332 1.991", "O 0.715 -2.246 -0.650", "H 2.678 -3.607 -0.799", "H -2.662 1.996 0.568", "H 1.512 0.388 -2.099", "H 0.017 -1.550 -0.794", "H -2.260 2.250 -1.849", "H -2.994 0.702 1.422", "H -3.183 3.853 -0.626", "H -4.222 2.734 -0.890", "H 1.010 -2.072 2.278", "H 0.321 -2.905 -0.057", "H 1.909 -3.303 1.953"]}, "run_times": ["search by a learned potential (OrbMol-v2) plus a model of solvation (28 atoms): 1,000 s on 32 vCPUs (Intel Xeon).", "convergence of saddles, with the descents to their ends, by B3LYP-D4 in C-PCM water, in PySCF, 9 runs (28 atoms): 406 to 2,341 s each on 16 vCPUs (AMD EPYC, Intel Xeon).", "relaxation of the lowest candidates by B3LYP-D4 in C-PCM water, in PySCF, 10 runs (28 atoms): 143 to 1,314 s each on 16 vCPUs (AMD EPYC, Intel Xeon).", "search by a learned potential (OrbMol-v2) plus a model of solvation, 6 runs (11 to 28 atoms): 97 to 1,126 s each on 16 vCPUs (AMD EPYC, Intel Xeon).", "vibrations by B3LYP-D4 in C-PCM water, in PySCF, 8 runs (28 atoms): 1,148 to 1,655 s each on 32 vCPUs (AMD EPYC).", "def2-TZVPD single points in PySCF, in four functionals in SMD water, and in ωB97M-V also in C-PCM and a vacuum, 15 runs (28 atoms): 1,193 to 2,250 s each on 8 vCPUs (AMD EPYC, Intel Xeon).", "relaxation of the lowest candidates by B3LYP-D4 in C-PCM water, in PySCF, 2 runs (11 to 12 atoms): 328 to 675 s each on 8 vCPUs (AMD EPYC, Intel Xeon).", "vibrations by B3LYP-D4 in C-PCM water, in PySCF, 4 runs (11 to 17 atoms): 156 to 213 s each on 16 vCPUs (AMD EPYC).", "relaxation of the lowest candidates by B3LYP-D4 in C-PCM water, in PySCF, 4 runs (7 to 17 atoms): 66 to 276 s each on 4 vCPUs (AMD EPYC, Intel Xeon).", "def2-TZVPD single points in PySCF, in four functionals in SMD water, and in ωB97M-V also in C-PCM and a vacuum, 6 runs (7 to 17 atoms): 119 to 511 s each on 4 vCPUs (AMD EPYC, Intel Xeon).", "search by a learned potential (OrbMol-v2) plus a model of solvation, 2 runs (7 to 8 atoms): 144 to 161 s each on 4 vCPUs (AMD EPYC).", "vibrations by B3LYP-D4 in C-PCM water, in PySCF, 2 runs (7 to 8 atoms): 67 to 79 s each on 4 vCPUs (AMD EPYC)."]}